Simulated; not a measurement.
{"formula": "MnNb2O6", "space_group": "Pbcn", "property": "band gap", "method": {"name": "HSE06, without phonons or spin–orbit coupling", "program": "dft", "known_error": "In our tests on 44 magnetic insulators of 3d metals, HSE06 missed the measured gap, mostly an edge of absorption, by 0.7 eV on average, and was usually too wide."}, "notes": ["Whether the gap is direct is judged in the zone of the magnetic cell, which is twice as large as the crystal's primitive cell and folds its bands.", "Excitations within a partly filled d shell can absorb light far below this gap.", "The remaining notes are on the crystal's structure and ground state.", "r²SCAN+U can choose the wrong magnetic order, or give one to a crystal that really has none."], "structure": {"cell": {"a": 14.459, "b": 5.786, "c": 5.08}, "sites": [["Mn", "4c", 0, 0.1776, 0.25], ["Nb", "8d", 0.1621, 0.3181, 0.7584], ["O", "8d", 0.0817, 0.117, 0.9047], ["O", "8d", 0.0987, 0.4005, 0.4397], ["O", "8d", 0.2444, 0.3723, 0.0866]], "relaxed_in": "r²SCAN+U (U = 1.7 eV on Mn)", "starting_structure": "a measured one from the Crystallography Open Database"}, "values": {"band_gap_eV": 3.64, "gap_type": "indirect, but nearly direct", "least_direct_gap_eV": 3.67, "sizes_of_the_largest_moments_within_atomic_spheres_μB": {"Mn": 4.23}}, "ground_state": {"method": "r²SCAN+U", "program": "dft", "energy_above_hull_meV_per_atom": 0, "band_gap_eV": 2.74, "magnetic_order": "antiferromagnetic"}, "run_times": {"this_property": ["HSE06 single point with band energies (72 atoms, 6 k-points, bands at 2 k-points, spin-polarised): 77 s on 32 vCPUs (AMD EPYC)."]}}